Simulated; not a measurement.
{"formula": "Mo3CrRh6", "space_group": "P2_1/m", "property": "magnetic ground state among collinear orders", "method": {"name": "r²SCAN", "program": "dft", "known_error": "On metals of V to Ni other than oxides and halides in our tests, it told rightly whether a magnet has a net moment or is an antiferromagnet in 82 of 96, made strong magnets' net moments 14% too large on average, and gave moments to 13 of 22 that have no magnetic order. Its competing phases and elements may have used any of our builds. Put on one zero, their energies agreed within 0.13 meV per atom in nine of ten, but about one magnetic run in fifty ended in another state."}, "notes": ["The moments are spins alone, and a site's is that within a sphere whose radius is about 0.4 of its atom's shortest bond.", "A label such as Mo1 counts that element's sites, in the structure's order.", "r²SCAN puts the magnetic metals Cr, Fe and Co too low in energy beside many of their compounds, so one that has been made can seem unstable, most of all where that element is among its competing phases.", "Plain r²SCAN's moments in the antiferromagnetic metals that we tested were about right where the measured ones are large, but 1 to 2 μB too high where those are about 2 μB or less. Plain r²SCAN also gives moments, small or large, to many metals that have no magnetic order."], "caution": "Some of these results are doubtful; see the notes after them.", "values": {"magnetic_order": "antiferromagnetic", "kind_of_order_is_decided_in_this_method": true, "net_moment_μB_per_formula_unit": 0.0, "site_moments_μB": {"Mo1": [0.18, -0.18], "Mo2": [0.08, -0.08], "Mo3": [0.15, -0.15], "Cr": [2.6, -2.6], "Rh3": [0.06, -0.06]}, "list_of_orders": [{"order": "the ground state's order (spins opposed in half of the Cr–Cr pairs at 2.73 Å, all at 7.24 Å and half at 8.58 Å)", "energy_meV_per_magnetic_atom": -101}, {"order": "spins opposed in half of the Cr–Cr pairs at 2.73 Å, none at 7.24 Å and half at 8.58 Å", "energy_meV_per_magnetic_atom": -96}, {"order": "spins opposed in all of the Cr–Cr pairs at 2.73 Å, none at 7.24 Å and none at 8.58 Å", "energy_meV_per_magnetic_atom": -91}, {"order": "spins opposed in all of the Cr–Cr pairs at 2.73 Å, all at 7.24 Å and none at 8.58 Å", "energy_meV_per_magnetic_atom": -83}, {"order": "parallel spins", "energy_meV_per_magnetic_atom": 0}]}, "structure": {"cell": {"a": 7.237, "b": 4.351, "c": 9.447, "beta": 108.65}, "sites": [["Mo", "2e", 0.1003, 0.25, 0.2336], ["Mo", "2e", 0.2974, 0.25, 0.0322], ["Mo", "2e", 0.6924, 0.25, 0.6313], ["Cr", "2e", 0.9007, 0.25, 0.431], ["Rh", "2e", 0.0956, 0.25, 0.7286], ["Rh", "2e", 0.293, 0.25, 0.5326], ["Rh", "2e", 0.502, 0.25, 0.3313], ["Rh", "2e", 0.5003, 0.25, 0.8324], ["Rh", "2e", 0.7015, 0.25, 0.1358], ["Rh", "2e", 0.8975, 0.25, 0.9323]], "relaxed_in": "r²SCAN", "starting_structure": "a calculated one from the Alexandria database"}, "ground_state": {"method": "r²SCAN", "program": "dft", "energy_above_hull_meV_per_atom": 34}, "notes_on_the_results": {"notes": ["By their coarse meshes of k-points, the list's energies can be several meV off.", "Spins are opposed in half of the Cr–Cr pairs at 2.70 Å. The spins form (1 1 −2) layers 1.3 to 1.8 Å apart, two up and two down.", "This is the lowest state found from 11 collinear starts. The list's distances and energies, per Cr, are from rougher runs with fewer k-points, on the structure relaxed from parallel spins. With the two compared states relaxed and with the full k-points, this state lies 113 meV per Cr below parallel spins. The list leaves out further states, from −83 up.", "By our own fit to the orders' energies, the Cr–Cr pairs at 2.73 Å favour opposed spins, yet this order has half of them parallel. So a non-collinear order, which this search leaves out, is likely to be lower.", "In its magnetic order, a distortion shifts atoms by up to 0.03 Å, which is averaged out in the structure that is given."]}}